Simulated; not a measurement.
{"formula": "C7H8BNO2", "space_group": "P2_12_12_1", "property": "surface energy and band edges", "of": {"face": "(0 0 1)", "termination": "H, with CH at 1.01 Å, H at 1.44 Å, H at 1.68 Å, CO at 1.79 Å, H at 2.67 Å, BO at 3.15 Å, C at 3.39 Å, HN at 3.70 Å and CH at 3.99 Å beneath it as cut"}, "method": {"name": "r²SCAN+rVV10 on a slab, with HSE06 for the band edges that are marked so", "program": "dft", "known_error": "In our tests on ten faces, ionisation energies were on average 0.4 eV off in HSE06 and 0.8 in r²SCAN, and up to 1.1 and 1.7 too low (MgO), and seven faces' affinities 0.3 and 0.4 eV off on average, and up to 0.9 and 1.2; the surface energy is untested."}, "notes": ["Layers, chains or molecules can stay where the learned potential left them, with forces under the limit, so the outer atoms' moves are unsure.", "The cut isn't flat, but goes round some atoms.", "The cut breaks no bond between nearest neighbours.", "The slab is bare and stoichiometric. A learned potential (PET-OMat) chose its cut and starting positions, from which r²SCAN+rVV10 relaxed it, with its middle held. A reconstruction may have been missed.", "The remaining notes are on the crystal's structure and ground state.", "The gap in r²SCAN+rVV10 is typically 20 to 30% too narrow, by our tests."], "values": {"surface_energy_J_per_m2": 0.17, "ionisation_energy_eV": 6.03, "electron_affinity_eV": 2.55, "ionisation_energy_hse06_eV": 6.8, "electron_affinity_hse06_eV": 2.13, "gap_at_face_eV": 3.47, "tensile_surface_stress_averaged_over_directions_N_per_m": 0.0, "outer_atoms_move_out_from_slab_middle_A": {"H": 0.04}}, "structure": {"cell": {"a": 7.558, "b": 7.991, "c": 11.138}, "sites": [["C", "4a", 0.0155, 0.1005, 0.4554], ["C", "4a", 0.0762, 0.9396, 0.4826], ["C", "4a", 0.104, 0.2314, 0.5111], ["C", "4a", 0.1858, 0.5446, 0.7606], ["C", "4a", 0.2077, 0.9463, 0.1159], ["C", "4a", 0.2127, 0.9153, 0.5645], ["C", "4a", 0.2444, 0.6084, 0.3281], ["H", "4a", 0.0141, 0.8329, 0.4398], ["H", "4a", 0.0426, 0.5598, 0.7696], ["H", "4a", 0.0683, 0.3614, 0.4983], ["H", "4a", 0.1016, 0.9571, 0.181], ["H", "4a", 0.1549, 0.2921, 0.8308], ["H", "4a", 0.2034, 0.5821, 0.4202], ["H", "4a", 0.2511, 0.6601, 0.7908], ["H", "4a", 0.2557, 0.7906, 0.5892], ["B", "4a", 0.148, 0.627, 0.1361], ["O", "4a", 0.096, 0.661, 0.2585], ["O", "4a", 0.2312, 0.5137, 0.6383], ["N", "4a", 0.2399, 0.2092, 0.5871]], "relaxed_in": "r²SCAN+rVV10", "starting_structure": "a measured one from the Crystallography Open Database", "slab": {"atoms": 152, "thickness_A": 22.3, "surface_cell": {"a": 7.56, "b": 7.99, "gamma": 90.0}}}, "ground_state": {"method": "r²SCAN+rVV10", "program": "dft", "energy_above_hull_meV_per_atom": 246, "magnetic_order": "none"}, "run_times": {"this_property": ["The learned potential PET-OMat, first guess at the structure, which DFT may not use (76 atoms): 20 s on 4 vCPUs (Intel Xeon).", "The learned potential PET-OMat, screening and relaxations of candidate slabs, 6 runs: from 10 s (at most 128 atoms) to 14 min (at most 200 atoms, 5 faces) on 16 vCPUs, summing to 28 min.", "r²SCAN+rVV10 relaxation in a fixed cell, 6 runs (cell with vacuum): from 42 s (76 atoms, 9 k-points, 12 steps) to 5.2 min (228 atoms, 6 k-points, 19 steps) on 16 vCPUs, summing to 12 min.", "r²SCAN+rVV10 single point, 12 runs: from 13 s (76 atoms, 4 k-points, cell with vacuum) to 74 s (152 atoms, 6 k-points, cell with vacuum) on 16 vCPUs, summing to 6.1 min.", "r²SCAN+rVV10 single point with band energies, 5 runs: from 17 s (76 atoms, 8 k-points, bands at 1 k-point) to 3.4 min (228 atoms, 6 k-points, bands at 14 k-points, cell with vacuum) on 16 vCPUs (Intel Xeon), summing to 8.1 min.", "HSE06 single point with band energies (76 atoms, 8 k-points, bands at 1 k-point): 21 s on 16 vCPUs (AMD EPYC).", "HSE06 single point, 3 runs (cell with vacuum): from 43 s (76 atoms, 4 k-points) to 1.9 min (152 atoms, 4 k-points) on 16 vCPUs, summing to 3.7 min.", "Together these used 15 vCPU-hours.", "These runs were for 3 cuts of its faces together."]}}